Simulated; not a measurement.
{"formula": "CdMnH2Cl8", "space_group": "C2/m", "property": "magnetic ground state among collinear orders", "method": {"name": "r²SCAN+U+rVV10 (U = 1.7 eV on Mn)", "program": "dft", "known_error": "On oxides and halides with a U in our tests, it told rightly whether a magnet has a net moment or is an antiferromagnet in 158 of 184, missed measured ordered moments by 0.3 μB on average, and gave an order to 10 of 11 that really have none. Its competing phases and elements may have used any of our builds. Put on one zero, their energies agreed within 0.13 meV per atom in nine of ten, but about one magnetic run in fifty ended in another state."}, "notes": ["The moments are spins alone, and a site's is that within a sphere whose radius is about 0.4 of its atom's shortest bond.", "A label such as Cl3 counts that element's sites, in the structure's order.", "In our tests on five chlorides and bromides, the gap in r²SCAN with a U was up to 1.5 eV too narrow."], "caution": "Some of these results are doubtful; see the notes after them.", "structure": {"cell": {"a": 9.789, "b": 7.458, "c": 7.168, "beta": 91.61}, "sites": [["Cd", "2a", 0, 0, 0], ["Mn", "2c", 0, 0, 0.5], ["H", "4i", 0.2653, 0, 0.7914], ["Cl", "4i", 0.2322, 0, 0.5164], ["Cl", "4i", 0.2768, 0, 0.979], ["Cl", "8j", 0.0038, 0.2225, 0.2769]], "relaxed_in": "r²SCAN+U+rVV10 (U = 1.7 eV on Mn)", "starting_structure": "a calculated one from the Alexandria database"}, "values": {"magnetic_order": "ferromagnetic", "kind_of_order_is_decided_in_this_method": false, "net_moment_μB_per_formula_unit": 3.0, "magnetisation_T": 0.13, "site_moments_μB": {"Mn": 3.15, "Cl3": -0.06, "Cl1": -0.04}, "list_of_orders": [{"order": "parallel spins", "energy_meV_per_magnetic_atom": 0}, {"order": "spins opposed in none of the Mn–Mn pairs at 6.15 Å and all at 7.17 Å", "energy_meV_per_magnetic_atom": 0.0}, {"order": "spins opposed in half of the Mn–Mn pairs at 6.15 Å and all at 7.17 Å", "energy_meV_per_magnetic_atom": 0.2}, {"order": "spins opposed in half of the Mn–Mn pairs at 6.15 Å and none at 7.17 Å", "energy_meV_per_magnetic_atom": 0.6}, {"order": "spins opposed in all of the Mn–Mn pairs at 6.15 Å and all at 7.17 Å", "energy_meV_per_magnetic_atom": 0.6}]}, "ground_state": {"method": "r²SCAN+U+rVV10", "program": "dft", "energy_above_hull_meV_per_atom": 35}, "notes_on_the_results": {"notes": ["By their coarse meshes of k-points, the list's energies can be several meV off.", "The crystal's relaxation moved far from the starting structure.", "The crystal's relaxation began in space group P-1 with 12 atoms in the primitive cell, and ended within 0.03 Å of the higher symmetry of space group C2/m.", "The magnetic order is undecided, since the lowest states are too close to rank with confidence. One of them has opposed spins and no net moment, and the values are for another.", "This is the lowest state found from ten collinear starts. The list's distances and energies, per Mn, are from rougher runs with fewer k-points, on the structure relaxed from parallel spins. With the two compared states relaxed and with the full k-points, the best other state lies within 0.1 meV per Mn of it. The gap depends on the order: in r²SCAN+U+rVV10 and on the same k-points, another state, with opposed spins and no net moment, has a gap that is 0.07 eV wider. In the rougher runs, an opposed order at +0.2 meV per Mn has a gap in r²SCAN+U+rVV10 that is 0.16 eV wider than parallel spins'. The list leaves out further states, from +1.3 up."]}}